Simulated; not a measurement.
{"formula": "Li2FeSiO4", "space_group": "Pmn2_1", "property": "electric field gradients and quadrupole couplings", "method": {"name": "r²SCAN+U (U = 2.5 eV on Fe)", "program": "dft", "known_error": "In our tests on 74 crystals, none a known magnet or with a U, 83 quadrupole couplings lay typically 10% from the measured ones, but small ones can be far off, and in four salts with nearly degenerate d orbitals Fe's Mössbauer splittings were mostly 1.6 to 3 times too large."}, "notes": ["The gradients are for atoms at rest. Vzz is the tensor's principal value of largest size. A coupling is the size of eQVzz/h, for the isotope's tabulated quadrupole moment Q (Stone, IAEA, INDC(NDS)-0833, 2021). A site's number counts its element's sites in the structure's order.", "The gradients are those of the magnetic state, whose order, uneven filling of the orbitals or slight distortion can give a site a gradient or an asymmetry that the structure's symmetry forbids. Where it makes a site's atoms differ, the largest is given. An NQR line leaves out the hyperfine field of that order, which would split it.", "The remaining notes are on the crystal's structure and ground state.", "In our tests on oxides, the gap in r²SCAN with a U missed measured ones by 0.5 eV on average, and was about as often too wide as too narrow.", "r²SCAN+U can choose the wrong magnetic order, or give one to a crystal that really has none."], "caution": "Some of these results are doubtful; see the notes after them.", "structure": {"cell": {"a": 6.282, "b": 5.305, "c": 4.926}, "sites": [["Li", "4b", 0.25, 0.1689, 0], ["Fe", "2a", 0, 0.3211, 0.493], ["Si", "2a", 0, 0.6695, 0.0091], ["O", "2a", 0, 0.3737, 0.9115], ["O", "2a", 0, 0.6795, 0.3406], ["O", "4b", 0.2136, 0.8144, 0.898]], "relaxed_in": "r²SCAN+U (U = 2.5 eV on Fe)", "starting_structure": "a measured one from the Crystallography Open Database"}, "values": {"sites": {"Li": {"Vzz_1e21_V_per_m2": 0.038, "asymmetry": 0.85, "Vzz_axis": "towards a neighbouring O", "isotope": "7Li", "quadrupole_coupling_size_MHz": 0.037, "highest_NQR_line_MHz": 0.021}, "Fe": {"Vzz_1e21_V_per_m2": 13.5, "asymmetry": 0.99}, "Si": {"Vzz_1e21_V_per_m2": 0.28, "asymmetry": 0.7}, "O1": {"Vzz_1e21_V_per_m2": 4.43, "asymmetry": 0.75, "isotope": "17O", "quadrupole_coupling_size_MHz": 2.74, "highest_NQR_line_MHz": 0.756}, "O2": {"Vzz_1e21_V_per_m2": 3.92, "asymmetry": 0.8, "isotope": "17O", "quadrupole_coupling_size_MHz": 2.43, "highest_NQR_line_MHz": 0.664}, "O3": {"Vzz_1e21_V_per_m2": 5.01, "asymmetry": 0.53, "isotope": "17O", "quadrupole_coupling_size_MHz": 3.1, "highest_NQR_line_MHz": 0.886}}}, "ground_state": {"method": "r²SCAN+U", "program": "dft", "energy_above_hull_meV_per_atom": 0, "magnetic_order": "antiferromagnetic"}, "notes_on_the_results": {"notes": ["Where the asymmetry is near 1, Vzz's sign and axis say little.", "The remaining notes are on the crystal's structure and ground state.", "The lowest calculated mixture of competing phases rests on the fitted energy of Fe, with which that metal's compounds are usually off by 0.1 eV for each of its atoms, and seldom by over 0.3. Alloys and other metal-rich compounds of Fe are left out in r²SCAN+U, and one of them might lower the mixture.", "The electrons with a U may settle in several states, and this is the lowest that a search found in this cell."]}, "run_times": {"this_property": ["r²SCAN+U single point with electric field gradients (32 atoms, 120 k-points, spin-polarised): 40 s on 16 vCPUs (AMD EPYC)."]}}